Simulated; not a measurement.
{"title": "AsH₂C(CH₃)₃(g) → AsHC(CH₃)₃* + H*, at the two atoms of one dimer (bare Ge and bare Ge) on otherwise H-covered Ge(001)-2×1", "sort": "dissociative adsorption", "process": "epitaxy on Ge from the vapour, or its doping, pretreatment or contamination", "equation": "AsH₂C(CH₃)₃(g) → AsHC(CH₃)₃* + H*", "surface": "H-covered Ge(001)-2×1: rows of dimers, eight to a cell. Each dangling bond bears H, except at the reacting site. The site is the two atoms of one dimer (Ge and Ge), which are bare. What it costs to uncover a site isn't counted. In the equation, * marks a group on the surface.", "molecules": ["tert-butylarsine"], "series": [{"series": "dissociative adsorption, as the reaction changes (crystal: Ge; face: (001)-2×1; cover of the other sites: H; at the two atoms of one dimer (bare Ge and bare Ge))", "what_changes": "the reaction", "here": "AsH₂C(CH₃)₃(g) → AsHC(CH₃)₃* + H*"}, {"series": "dissociative adsorption, as the crystal changes (reaction: AsH₂C(CH₃)₃(g) → AsHC(CH₃)₃* + H*; face: (001)-2×1; cover of the other sites: H; site: the two atoms of one dimer)", "what_changes": "the crystal", "here": "Ge, at the two atoms of one dimer (bare Ge and bare Ge)"}, {"series": "dissociative adsorption, as the cover of the other sites changes (reaction: AsH₂C(CH₃)₃(g) → AsHC(CH₃)₃* + H*; crystal: Ge; face: (001)-2×1; at the two atoms of one dimer (bare Ge and bare Ge))", "what_changes": "the cover of the other sites", "here": "H"}, {"series": "dissociative adsorption, as the face changes (reaction: AsH₂C(CH₃)₃(g) → AsHC(CH₃)₃* + H*; crystal: Ge; cover of the other sites: H)", "what_changes": "the face", "here": "(001)-2×1, at the two atoms of one dimer (bare Ge and bare Ge)"}, {"series": "dissociative adsorption, as the site's atoms change (reaction: AsH₂C(CH₃)₃(g) → AsHC(CH₃)₃* + H*; crystal: Ge; face: (001)-2×1; cover of the other sites: H; site: the two atoms of one dimer)", "what_changes": "the site's atoms", "here": "at the two atoms of one dimer (bare Ge and bare Ge)"}], "method": {"slab": "The slab has 7 atomic layers, and was built at the bulk's r²SCAN+rVV10 lattice constants. Its lowest two layers are held, as is the underside's ending of H. The top's reconstruction and cover were chosen, and weren't tested against others. For this record DFT relaxed all but the 64 held atoms of the slab's 158 (Ge₁₁₂H₄₆), in a periodic cell of 16.00 by 16.00 Å at 90° (2.56 nm²) that is 27.5 Å high.", "dft": "Plane-wave PAW DFT in our DFT code, with a cutoff of 510 eV (around which the plane waves fade out), the single k-point (0.25, 0.25), Gaussian smearing of 0.02 eV and a dipole correction. Each gas is one molecule in a box, at the same cutoff. Structures were converged on r²SCAN+rVV10's own forces, to 0.03 eV/Å unless a doubt says otherwise, by our optimiser, in which a learned potential only chooses the next point. Each energy is then a single point with a search for lower electronic states, magnetic ones included. The values in HSE06-D3(BJ), rev-vdW-DF2 and RPBE are such single points on r²SCAN+rVV10's structures, and not those methods' own minima or saddles. RPBE has no dispersion term, so can put a state that dispersion binds, as it does a large adsorbed molecule, far too high.", "search": "Paths were searched with the potential PET-MAD (PET-MAD-S 1.6, learned from r²SCAN without spin), with D3(BJ) added. From 2 choices of reacting atoms it relaxed 112 poses with the bonds half made, tried to climb from 16 of them to saddles, and drove the bonds from 10 other starts, and found 18 paths, repeats included. 3 of the lowest paths were then tried in DFT. The record gives one that runs downhill from the gas if there is one, and otherwise the lowest, preferring those without side reactions. Each saddle has a negative curvature in DFT, and was followed down on both sides. A lower path, or another reaction altogether, may exist. Any barrier between the gas and the path's start wasn't searched for in DFT.", "clusters": "A value “on a cluster” is the slab's in HSE06-D3(BJ), plus the named method's less HSE06-D3(BJ)'s on C4H23AsGe9, which is cut from each structure around the reacting atoms, with H on its 12 cut bonds. A gas is its own cluster. Those runs are our DFT code's, all-electron and scalar-relativistic, with the functionals in x2c-TZVPPall with added diffuse functions, and with no counterpoise correction. Whatever the cluster leaves out, such as most of a molecule's binding by dispersion, stays the hybrid's. As a test of the cut, the change from r²SCAN+rVV10 to HSE06-D3(BJ) in the barrier differs by 0.01 eV between cluster and slab, or 1% of that value.", "zero_point_terms": "They are harmonic, from the vibrations of 10 atoms at and around the reacting bonds, with all the others held. Each is for r²SCAN+rVV10's own states, and needn't suit a method whose value is between others. None is given for a value whose free molecule isn't wholly among those atoms.", "warnings": "The optimiser's points go through the program's interface for dynamics, which can warn of a trajectory's energy whenever the search jumps to an unrelated structure. A real change of electronic state at a given structure shows against its single point, and is then listed as a doubt."}, "known_errors": ["This sort of step missed our check against measurements. Against 3 measured activation energies of hydrides' and HCl's sticking on Si(001) and Ge(001), with zero-point terms added and the lowest of our mechanisms for each, r²SCAN+rVV10 was off by 0.33 eV on average (98% of their mean size), and too low in each. On the same structures the error was 0.26 eV (77%) in HSE06-D3(BJ), 0.21 eV (62%) in rev-vdW-DF2, 0.19 eV (57%) in RPBE. An apparent activation energy of sticking is only a rough measure of the saddle's energy from the gas.", "In 94 random steps of this kind, a second search with two to four times the tries found a path more than 0.1 eV lower, or one with no barrier, in 6, where barriers averaged 1.0 eV. Six slower ones hadn't ended, and neither search can find a mechanism that wasn't among its routes.", "On our structures, mostly of non-metals, VASP's single points repeated 133 of r²SCAN+rVV10's barriers to 0.008 eV on average (1% of their mean size), and 159 reaction energies to 0.012 eV (1%). A finer k-mesh moved such values by under 0.01 eV on average (under 1%), and by 0.17 eV at most.", "Energies are electronic ones, extrapolated to no smearing, with no zero-point, thermal or entropy terms and no spin–orbit coupling. They hold for this slab and coverage, and the slab's size wasn't varied for this case."], "reacting_bonds": {"site_and_mechanism": "AsHC(CH₃)₃ goes to a surface Ge atom and H to the other", "bonds_to_form": ["As159–Ge11", "H173–Ge12"], "bonds_to_break": ["As159–H173"]}, "outcome": "One saddle was found on the path.", "values": [{"quantity": "barrier", "definition": "The energy of the saddle less that of the path's start.", "eV": {"r²SCAN+rVV10": 0.61, "HSE06-D3(BJ)": 0.69, "rev-vdW-DF2": 0.62, "RPBE": 0.53, "ωB97M-V on a cluster": 0.96}, "agreement": "The slab's 3 methods with dispersion span 0.08 eV, or 13% of r²SCAN+rVV10's value.", "zero_point_term_to_add_eV": {"r²SCAN+rVV10": -0.08}}, {"quantity": "saddle's energy from the gas", "definition": "The energy of the saddle less that of the reactants apart. It's negative where the saddle lies below the gas's level.", "eV": {"r²SCAN+rVV10": -0.6, "HSE06-D3(BJ)": -0.72, "rev-vdW-DF2": -0.38, "RPBE": 0.33, "ωB97M-V on a cluster": -0.33}, "agreement": "The slab's 3 methods with dispersion agree on the sign, and span 0.34 eV, or 57% of r²SCAN+rVV10's value. RPBE, without dispersion, has the opposite sign to r²SCAN+rVV10."}, {"quantity": "reverse barrier", "definition": "The energy of the saddle less that of the path's end.", "eV": {"r²SCAN+rVV10": 1.49, "HSE06-D3(BJ)": 1.51, "rev-vdW-DF2": 1.3, "RPBE": 1.17, "ωB97M-V on a cluster": 1.87}, "agreement": "The slab's 3 methods with dispersion span 0.21 eV, or 14% of r²SCAN+rVV10's value.", "zero_point_term_to_add_eV": {"r²SCAN+rVV10": -0.06}}, {"quantity": "adsorption energy", "definition": "The energy of the path's start less that of the reactants apart. It's negative where the gas binds. In that state Ge11–As159 formed already, though none of the step's bonds has parted. Only places near the reacting sites were searched.", "eV": {"r²SCAN+rVV10": -1.21, "HSE06-D3(BJ)": -1.41, "rev-vdW-DF2": -1.0, "RPBE": -0.2, "ωB97M-V on a cluster": -1.29}, "agreement": "The slab's 3 methods with dispersion agree on the sign, and span 0.41 eV, or 34% of r²SCAN+rVV10's value. RPBE, without dispersion, has the same sign as r²SCAN+rVV10."}, {"quantity": "reaction energy", "definition": "The energy of the path's end less that of the reactants apart. It's negative where the step releases energy. The product is the minimum in which this path ends, and may not be the lowest.", "eV": {"r²SCAN+rVV10": -2.09, "HSE06-D3(BJ)": -2.23, "rev-vdW-DF2": -1.68, "RPBE": -0.84, "ωB97M-V on a cluster": -2.2}, "agreement": "The slab's 3 methods with dispersion agree on the sign, and span 0.55 eV, or 26% of r²SCAN+rVV10's value. RPBE, without dispersion, has the same sign as r²SCAN+rVV10."}], "rate_constants": {"about": "log₁₀ of rates in s⁻¹ over one saddle at one site, by harmonic transition-state theory. Each takes its method's energies, and r²SCAN+rVV10's quantum vibrations of the atoms that the zero-point terms cover, with those under 50 cm⁻¹ raised to that. The spread is that of the methods with dispersion. It isn't the whole error, since tunnelling, other paths, anharmonic motion and the other atoms' entropy are left out. None is given where a barrier is too low for the theory, or from a molecule that the method binds by under 3kT. They haven't been checked against measurements, and aren't rates of growth or etching.", "tables": [{"of": "From the path's start over the saddle. The molecule can desorb instead, so this doesn't rank gases by how readily they react.", "rates": [{"celsius": 300, "log10_per_second": {"r²SCAN+rVV10": 7.9, "HSE06-D3(BJ)": 7.3, "rev-vdW-DF2": 7.9, "RPBE": 8.7, "ωB97M-V on a cluster": 4.9}, "spread_in_decades": 3.0}, {"celsius": 400, "log10_per_second": {"r²SCAN+rVV10": 8.7, "HSE06-D3(BJ)": 8.1, "rev-vdW-DF2": 8.6, "RPBE": null, "ωB97M-V on a cluster": 6.1}, "spread_in_decades": 2.6}, {"celsius": 500, "log10_per_second": {"r²SCAN+rVV10": 9.2, "HSE06-D3(BJ)": 8.7, "rev-vdW-DF2": 9.2, "RPBE": null, "ωB97M-V on a cluster": 7.0}, "spread_in_decades": 2.2}]}, {"of": "Backwards from the path's end over the saddle.", "rates": [{"celsius": 300, "log10_per_second": {"r²SCAN+rVV10": 0.4, "HSE06-D3(BJ)": 0.2, "rev-vdW-DF2": 2.1, "RPBE": 3.2, "ωB97M-V on a cluster": -2.9}, "spread_in_decades": 5.0}, {"celsius": 400, "log10_per_second": {"r²SCAN+rVV10": 2.3, "HSE06-D3(BJ)": 2.1, "rev-vdW-DF2": 3.7, "RPBE": 4.7, "ωB97M-V on a cluster": -0.5}, "spread_in_decades": 4.2}, {"celsius": 500, "log10_per_second": {"r²SCAN+rVV10": 3.7, "HSE06-D3(BJ)": 3.6, "rev-vdW-DF2": 5.0, "RPBE": 5.8, "ωB97M-V on a cluster": 1.2}, "spread_in_decades": 3.8}]}]}, "states": {"about": "All of these are r²SCAN+rVV10's, unless a key names another method. An atom's number is its place in the cell, and a bonded neighbour is any atom within about 1.3 times the sum of the covalent radii, which at a saddle can be a mere contact. Energies count from the surface before the step, with any arriving gas far away. An imaginary wavenumber is from DFT's curvature along a direction that the optimiser's model gave, so its size is a lower limit. Stiff vibrations are the harmonic ones above 1300 cm⁻¹, of the atoms around the reacting bonds alone. Bader's charges are left out where their basins were doubtful, and on a slab with covalent bonds between like atoms, where their signs can mislead. Löwdin's are on another scale, and are too positive by the electrons that their orbitals miss, as their mean shows. A slab's gap and edges are those of the whole thin slab at its k-points, surface states and underside included, so they aren't the material's own. Those points omit Γ, so they can overstate even the slab's gap, and serve only to compare states. Where a molecule has no bound empty level, its LUMO is a state of its box. The dipole is the whole cell's, and is positive where its positive end is on top.", "in_order": [{"state": "the surface before the step", "is": "a minimum", "bonded_neighbours_Å": {"Ge11": "Ge23 2.43, Ge27 2.44, Ge12 2.50", "Ge12": "Ge11 2.50, Ge28 2.52, Ge24 2.52"}, "loewdin_charges_e": {"Ge11": 0.21, "Ge12": -0.1, "mean of all atoms": 0.03}, "gap_eV": {"r²SCAN+rVV10": 1.12, "HSE06-D3(BJ)": 1.5}, "band_edges_from_the_vacuum_eV": {"r²SCAN+rVV10": {"highest_filled": -5.08, "lowest_empty": -3.97}, "HSE06-D3(BJ)": {"highest_filled": -5.24, "lowest_empty": -3.74}}, "dipole_e_Å": 0.15}, {"state": "the arriving gas", "is": "a molecule of AsC₄H₁₁", "lengths_Å": {"As159–H173": 1.52}, "stiff_vibrations_per_cm": [2159, 2173], "bonded_neighbours_Å": {"As159": "H174 1.52, H173 1.52, C160 2.01", "H173": "As159 1.52"}, "loewdin_charges_e": {"As159": 0.2, "H173": 0.0, "mean of all atoms": 0.03}, "homo_lumo_gap_eV": {"r²SCAN+rVV10": 5.76, "HSE06-D3(BJ)": 5.99}}, {"state": "the path's start", "is": "a minimum", "energy_eV": -1.21, "lengths_Å": {"As159–Ge11": 2.49, "H173–Ge12": 3.68, "As159–H173": 1.5}, "stiff_vibrations_per_cm": [2224, 2247], "bonded_neighbours_Å": {"Ge11": "Ge27 2.47, Ge23 2.47, Ge12 2.57, As159 2.49", "Ge12": "Ge28 2.51, Ge24 2.51, Ge11 2.57", "As159": "H173 1.50, H174 1.50, C160 1.98, Ge11 2.49", "H173": "As159 1.50"}, "loewdin_charges_e": {"Ge11": 0.05, "Ge12": -0.17, "As159": 0.52, "H173": 0.04, "mean of all atoms": 0.03}, "gap_eV": {"r²SCAN+rVV10": 1.68, "HSE06-D3(BJ)": 2.06}, "dipole_e_Å": 0.91}, {"state": "the saddle", "is": "a saddle", "energy_eV": -0.6, "lengths_Å": {"As159–Ge11": 2.44, "H173–Ge12": 2.12, "As159–H173": 1.66}, "angles_deg": {"H173–As159–Ge11": 85, "As159–H173–Ge12": 117}, "imaginary_wavenumber_per_cm": 687, "stiff_vibrations_per_cm": [1391, 2209], "bonded_neighbours_Å": {"Ge11": "Ge27 2.43, Ge23 2.44, Ge12 2.54, As159 2.44", "Ge12": "Ge24 2.49, Ge28 2.49, Ge11 2.54", "As159": "H174 1.51, H173 1.66, C160 2.04, Ge11 2.44", "H173": "As159 1.66"}, "loewdin_charges_e": {"Ge11": 0.02, "Ge12": -0.13, "As159": 0.35, "H173": 0.05, "mean of all atoms": 0.03}, "gap_eV": {"r²SCAN+rVV10": 1.67, "HSE06-D3(BJ)": 2.04}, "dipole_e_Å": 0.77}, {"state": "the path's end", "is": "a minimum", "energy_eV": -2.09, "lengths_Å": {"As159–Ge11": 2.43, "H173–Ge12": 1.54, "As159–H173": 3.36}, "stiff_vibrations_per_cm": [2042, 2135], "bonded_neighbours_Å": {"Ge11": "As159 2.43, Ge23 2.46, Ge27 2.47, Ge12 2.50", "Ge12": "H173 1.54, Ge28 2.44, Ge24 2.44, Ge11 2.50", "As159": "H174 1.53, C160 2.01, Ge11 2.43", "H173": "Ge12 1.54"}, "loewdin_charges_e": {"Ge11": 0.04, "Ge12": 0.09, "As159": 0.17, "H173": -0.02, "mean of all atoms": 0.03}, "gap_eV": {"r²SCAN+rVV10": 1.78, "HSE06-D3(BJ)": 2.17}, "dipole_e_Å": 0.34}]}, "structures": {"about": "Positions in Å of the reacting groups and the atoms that hold them, with the vacuum along +z. The slab is periodic in its plane, so two bonded atoms may be printed a cell apart. The minima and saddles are r²SCAN+rVV10's.", "the path's start": "Ge11 9.03 8.00 15.15; Ge12 11.53 8.00 15.72; Ge23 8.12 5.97 14.08; Ge24 11.89 6.11 14.11; Ge27 8.13 10.03 14.07; Ge28 11.89 9.89 14.11; As159 8.43 8.03 17.57; C160 6.62 8.05 18.39; C161 5.93 9.30 17.87; H162 4.92 9.35 18.27; H163 6.46 10.21 18.18; H164 5.85 9.30 16.78; C165 5.94 6.76 17.93; H166 4.92 6.72 18.34; H167 5.86 6.71 16.84; H168 6.48 5.88 18.28; C169 6.77 8.08 19.91; H170 5.77 8.09 20.36; H171 7.30 7.21 20.29; H172 7.29 8.98 20.24; H173 9.12 6.90 18.28; H174 9.12 9.19 18.24", "the saddle": "Ge11 8.88 8.02 15.13; Ge12 11.37 7.99 15.60; Ge23 8.10 5.96 14.07; Ge24 11.88 6.06 14.11; Ge27 8.10 10.05 14.04; Ge28 11.88 9.93 14.13; As159 8.81 8.05 17.57; C160 7.10 7.78 18.66; C161 6.26 9.02 18.37; H162 5.29 8.91 18.89; H163 6.73 9.93 18.74; H164 6.05 9.13 17.31; C165 6.44 6.52 18.14; H166 5.49 6.36 18.68; H167 6.20 6.59 17.07; H168 7.06 5.64 18.30; C169 7.47 7.67 20.13; H170 6.56 7.57 20.72; H171 8.10 6.80 20.32; H172 8.00 8.57 20.48; H173 10.42 7.66 17.47; H174 9.07 9.51 17.84", "the path's end": "Ge11 8.80 7.99 15.39; Ge12 11.30 8.00 15.29; Ge23 8.13 6.01 14.10; Ge24 11.90 5.99 14.05; Ge27 8.12 9.99 14.11; Ge28 11.90 10.01 14.05; As159 8.68 7.73 17.81; C160 6.74 7.98 18.29; C161 6.14 9.23 17.66; H162 5.10 9.36 18.00; H163 6.69 10.13 17.95; H164 6.13 9.18 16.57; C165 6.02 6.72 17.84; H166 4.98 6.73 18.17; H167 6.01 6.63 16.74; H168 6.49 5.82 18.25; C169 6.71 8.09 19.81; H170 5.67 8.17 20.15; H171 7.15 7.22 20.29; H172 7.24 8.98 20.16; H173 11.84 8.00 16.73; H174 9.09 9.18 18.02"}, "run_times": ["relaxations with the learned potential PET-MAD and D3(BJ) (158 atoms): 27 s on 8 vCPUs (Intel Xeon).", "search for the step's paths with the learned potential PET-MAD and D3(BJ) (174 atoms): 4,188 s on 16 vCPUs (AMD EPYC).", "r²SCAN+rVV10 relaxation in our DFT code, with the learned potential PET-MAD choosing the steps, 4 runs (158 to 174 atoms): 108 to 512 s each on 16 vCPUs (AMD EPYC, Intel Xeon).", "r²SCAN+rVV10 single point in our DFT code, with a search for lower electronic states, 7 runs (158 to 174 atoms): 316 to 816 s each on 16 vCPUs (AMD EPYC, Intel Xeon).", "r²SCAN+rVV10 relaxation of a molecule in our DFT code, with the learned potential PET-MAD choosing the steps (16 atoms): 36 s on 8 vCPUs (AMD EPYC).", "r²SCAN+rVV10 single point of a molecule in our DFT code, with a search for lower electronic states (16 atoms): 24 s on 8 vCPUs (AMD EPYC).", "r²SCAN+rVV10 search for saddles and their ends in our DFT code, with the learned potential PET-MAD choosing the steps (174 atoms): 2,245 s on 16 vCPUs (Intel Xeon).", "rev-vdW-DF2 single point of a molecule in our DFT code, with a search for lower electronic states (16 atoms): 18 s on 8 vCPUs (AMD EPYC).", "RPBE single point of a molecule in our DFT code, with a search for lower electronic states (16 atoms): 15 s on 8 vCPUs (AMD EPYC).", "HSE06-D3(BJ) single point of a molecule in our DFT code, with a search for lower electronic states (16 atoms): 27 s on 8 vCPUs (AMD EPYC).", "rev-vdW-DF2 single point in our DFT code, with a search for lower electronic states (158 atoms): 143 s on 16 vCPUs (AMD EPYC).", "RPBE single point in our DFT code, with a search for lower electronic states (158 atoms): 138 s on 16 vCPUs (AMD EPYC).", "HSE06-D3(BJ) single point in our DFT code, with a search for lower electronic states (158 atoms): 40 s on one H200.", "rev-vdW-DF2 single points on 3 structures in our DFT code, with a search for lower electronic states (174 atoms): 455 s on 16 vCPUs (AMD EPYC).", "RPBE single points on 3 structures in our DFT code, with a search for lower electronic states (174 atoms): 750 s on 16 vCPUs (AMD EPYC).", "HSE06-D3(BJ) single points on 3 structures in our DFT code, with a search for lower electronic states (174 atoms): 136 s on one H100.", "r²SCAN+rVV10 force constants by finite differences in our DFT code, 4 runs (158 to 174 atoms): 803 to 2,345 s each on 16 vCPUs (AMD EPYC, Intel Xeon).", "r²SCAN+rVV10 force constants by finite differences in our DFT code (16 atoms): 74 s on 8 vCPUs (AMD EPYC).", "single points of a molecule or a capped cluster in HSE06-D3(BJ), ωB97M-V, r²SCAN+rVV10, in a triple-zeta basis, in our DFT code, 2 runs (16 to 21 atoms): 13 to 26 s each on 8 vCPUs (AMD EPYC).", "single points of a molecule or a capped cluster in HSE06-D3(BJ), ωB97M-V, r²SCAN+rVV10, in a triple-zeta basis, in our DFT code, 3 runs (37 atoms): 70 to 93 s each on 16 vCPUs (AMD EPYC, Intel Xeon)."]}